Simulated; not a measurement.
{"formula": "Li8GeO6", "space_group": "P6_3cm", "property": "band gap", "method": {"name": "HSE06, without phonons or spin–orbit coupling, but for the values that name the coupling", "program": "dft"}, "caution": "The crystal's structure or ground state is in some doubt; see the notes after the results.", "values": {"band_gap_eV": 5.5, "gap_type": "direct", "valence_top_at": "Γ", "conduction_bottom_at": "Γ", "least_direct_gap_eV": 5.5, "band_gap_with_spin_orbit_eV": 5.49}, "structure": {"cell": {"a": 5.473, "c": 10.673}, "sites": [["Li", "4b", "1/3", "2/3", 0], ["Li", "6c", 0.3125, 0, 0.1399], ["Li", "6c", 0.3969, 0, 0.7793], ["Ge", "2a", 0, 0, 0.4108], ["O", "2a", 0, 0, 0.2427], ["O", "4b", "1/3", "2/3", 0.1911], ["O", "6c", 0.3065, 0, 0.9578]], "relaxed_in": "r²SCAN", "starting_structure": "a measured one from the Crystallography Open Database"}, "ground_state": {"method": "r²SCAN", "program": "dft", "energy_above_hull_meV_per_atom": 4, "band_gap_eV": 4.39, "magnetic_order": "none"}, "notes_on_the_results": {"notes": ["The gap with spin–orbit coupling is HSE06's, less the 0.01 eV that the coupling takes from the gap in r²SCAN on this structure.", "The remaining notes are on the crystal's structure and ground state.", "Learned potentials relaxed some other structures of this formula and put them higher, and DFT didn't calculate them, so one may still be lower."], "on_the_method": {"known_error": "In our tests on crystals other than halides to which it gave 4 to 6 eV, HSE06 missed 14 measured band gaps by 0.4 eV on average, nearly always too narrow, and 28 edges of absorption by as much, either way."}}, "run_times": {"this_property": ["HSE06 single point with band energies (30 atoms, 32 k-points, bands at 2 k-points): 35 s on 16 vCPUs (AMD EPYC).", "r²SCAN+SOC single point with band energies (30 atoms, 75 k-points, with a search for the band edges over many further k-points): 34 s on 16 vCPUs (AMD EPYC).", "Together these used 18 vCPU-minutes.", "Of these, the runs added for a study of the band edges with spin–orbit coupling (methods run: r²SCAN+SOC) used 9.1 vCPU-minutes.", "A calculation may also rest on runs that weren't added for it."]}}